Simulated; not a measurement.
{"material": "amorphous Ta₁O₂.₁₄N₀.₂₄ on GaN", "family": "amorphous insulators on GaN and silicon carbide", "design": {"channel": "GaN", "host": "Ta", "guest": null, "share": 0.5, "nitrogen": 0.1}, "what": "one cell of amorphous Ta₁O₂.₁₄N₀.₂₄", "formula": "Ta29N7O62", "method": "Quenched from the melt with the learned potential PET-MAD, which also gave the vibrations, and relaxed with its cell in r²SCAN (our DFT code). The gap with vibrations is from one snapshot, so its difference from the gap at rest is noisy. A gap is at Γ. It passes over one filled level for every 20 anions, and up to as many empty ones that are spread over fewer than ten atoms. The optical permittivity is from r²SCAN in VASP.", "check_against_measurements": {"summary": "Barriers for holes were compared with 18 photoemission values from three groups, mostly of simple oxides on GaN. A change of insulator within one group's values was 0.63 eV off, against 1.03 eV for predicting no change, but among the metal oxides alone it was hardly better than predicting no change. Barriers for electrons failed the same check (1.6 eV off, no better than no change), and oxynitrides, the interface's own dipole and the other properties are unchecked.", "properties": {"barrier for holes": {"bar": "missed, with an error in a change of 0.63 eV, where 0.5 was allowed and predicting no change gives 1.03", "least_change_taken_as_resolved": "0.65 eV"}}, "failed": {"barrier for electrons": "an error in a change of 1.63 eV, against a bar of 0.50 and 1.60 for predicting no change"}}, "known_limit": "Against 12 measured cases on GaN and SiC, ten of this method's conduction edges were within about 0.8 eV, as often high as low. MgO's was about 3 eV too low, and that of an oxide of Al and Ti 1.5 eV too high. So a change in the barrier for electrons between insulators was no better than predicting none.", "caveats": ["By our own rule, a cell is partly crystallised if its cations' strongest Bragg peak is over half a perfect crystal's. Glassy ones have 0.15 to 0.4 of it, and some lie between.", "The hybrid's gaps of these glasses can miss those of real films by about 2 eV either way. Silica's is 9.9 eV against a measured 8.9 (Afanas'ev and Stesmans, 2000), and MgO's barriers on GaN are 2.3 eV for holes and 0.1 for electrons, against a measured 1.2 and 2.8 (Supardan and colleagues, 2019)."], "quench_ps": 13.8, "partly_crystallised": false, "density_g_cm3": 7.203, "optical_permittivity_zz": 4.415, "gap_ev": {"r2scan": 3.318, "hse06": 4.178, "dielectric_dependent_pbe0": 4.743, "dielectric_dependent_pbe0_with_vibrations": 4.774}, "cations": {"Ta": {"anions_around": 5.655, "median_bond_angstrom": 1.965}}, "largest_force_left_ev_angstrom": 0.037, "structure_from_learned_potential": {"lattice_angstrom": [[11.39, 0.0, 0.0], [0.0, 11.39, 0.0], [0.0, 0.0, 11.39]], "sites_fractional": [["O", 0.4438, 0.4872, 0.7524], ["O", 0.7406, 0.581, 0.0522], ["O", 0.5309, 0.9759, 0.0336], ["O", 0.0982, 0.986, 0.0596], ["Ta", 0.3061, 0.945, 0.3332], ["O", 0.2, 0.0037, 0.467], ["O", 0.1337, 0.6215, 0.3574], ["Ta", 0.2928, 0.6289, 0.3016], ["Ta", 0.1905, 0.258, 0.7896], ["O", 0.1245, 0.66, 0.7587], ["O", 0.9408, 0.1382, 0.8856], ["Ta", 0.4466, 0.579, 0.5864], ["O", 0.7699, 0.0931, 0.7484], ["O", 0.8651, 0.7176, 0.894], ["O", 0.3416, 0.7868, 0.3521], ["Ta", 0.063, 0.5093, 0.7638], ["O", 0.3957, 0.8465, 0.8742], ["O", 0.7399, 0.9684, 0.4049], ["Ta", 0.0456, 0.5164, 0.4495], ["O", 0.8895, 0.0719, 0.1115], ["O", 0.3893, 0.2305, 0.1618], ["O", 0.7599, 0.8965, 0.188], ["Ta", 0.9093, 0.6072, 0.0361], ["N", 0.5879, 0.1992, 0.0113], ["Ta", 0.2618, 0.7569, 0.8018], ["Ta", 0.0325, 0.132, 0.0273], ["O", 0.2903, 0.4275, 0.0532], ["O", 0.9421, 0.9673, 0.3468], ["Ta", 0.6734, 0.2824, 0.3276], ["O", 0.5827, 0.6367, 0.5126], ["O", 0.1811, 0.8053, 0.9477], ["O", 0.1975, 0.8845, 0.704], ["O", 0.987, 0.7399, 0.1038], ["Ta", 0.5292, 0.8308, 0.9611], ["Ta", 0.669, 0.808, 0.2887], ["Ta", 0.7573, 0.7363, 0.7781], ["O", 0.3072, 0.6199, 0.8998], ["N", 0.6271, 0.118, 0.2577], ["Ta", 0.3928, 0.3945, 0.1833], ["O", 0.9349, 0.5033, 0.1598], ["O", 0.169, 0.9052, 0.2498], ["Ta", 0.7563, 0.4334, 0.7192], ["Ta", 0.8281, 0.0419, 0.2574], ["Ta", 0.5819, 0.6006, 0.1109], ["Ta", 0.8773, 0.9001, 0.5041], ["O", 0.2814, 0.2608, 0.6481], ["O", 0.0293, 0.8376, 0.5255], ["O", 0.8254, 0.2812, 0.6552], ["O", 0.7129, 0.4733, 0.565], ["O", 0.5753, 0.7743, 0.1329], ["O", 0.1057, 0.1161, 0.7036], ["N", 0.6444, 0.2097, 0.4788], ["O", 0.5446, 0.8869, 0.3533], ["O", 0.6147, 0.3254, 0.7193], ["O", 0.493, 0.1588, 0.6864], ["Ta", 0.5081, 0.112, 0.1317], ["Ta", 0.6571, 0.1655, 0.6501], ["O", 0.8415, 0.2081, 0.3112], ["O", 0.3426, 0.5967, 0.4666], ["Ta", 0.7325, 0.5761, 0.4343], ["O", 0.7607, 0.3817, 0.8843], ["N", 0.9331, 0.0303, 0.5964], ["O", 0.8116, 0.8057, 0.6401], ["O", 0.522, 0.6597, 0.965], ["O", 0.0004, 0.5285, 0.9281], ["O", 0.3714, 0.6975, 0.6835], ["O", 0.5378, 0.3624, 0.28], ["O", 0.9014, 0.5161, 0.7172], ["O", 0.7536, 0.3322, 0.1508], ["O", 0.6588, 0.6313, 0.2758], ["O", 0.4393, 0.5793, 0.2084], ["O", 0.1095, 0.4865, 0.5991], ["O", 0.4534, 0.411, 0.5517], ["N", 0.0226, 0.3801, 0.3668], ["O", 0.6849, 0.5923, 0.761], ["O", 0.3668, 0.303, 0.8498], ["Ta", 0.4354, 0.3163, 0.6882], ["Ta", 0.9331, 0.3457, 0.2308], ["O", 0.6499, 0.8406, 0.8477], ["O", 0.7585, 0.4329, 0.3498], ["O", 0.234, 0.7013, 0.1604], ["N", 0.0316, 0.2612, 0.1331], ["Ta", 0.6626, 0.3411, 0.0137], ["O", 0.1715, 0.1771, 0.9301], ["Ta", 0.5761, 0.0447, 0.4309], ["Ta", 0.1309, 0.8242, 0.1026], ["O", 0.202, 0.4303, 0.8291], ["Ta", 0.3681, 0.4721, 0.9132], ["N", 0.5206, 0.4442, 0.0364], ["O", 0.7756, 0.7528, 0.4117], ["O", 0.3811, 0.0033, 0.2009], ["O", 0.6172, 0.0097, 0.5877], ["Ta", 0.9267, 0.1606, 0.7229], ["O", 0.0329, 0.3151, 0.7569], ["O", 0.2851, 0.4507, 0.2915], ["O", 0.4141, 0.0544, 0.4274], ["Ta", 0.1108, 0.9736, 0.5964], ["O", 0.8971, 0.5833, 0.4711]]}, "structure_after_r2scan": {"lattice_angstrom": [[11.465, -0.159, 0.033], [-0.159, 11.439, 0.129], [0.033, 0.129, 11.144]], "sites_fractional": [["O", 0.4358, 0.4863, 0.7456], ["O", 0.7379, 0.5553, 0.0766], ["O", 0.5566, 0.9983, 0.0287], ["O", 0.0871, 0.9724, 0.0617], ["Ta", 0.3228, 0.9379, 0.3303], ["O", 0.2086, 0.9859, 0.4685], ["O", 0.1344, 0.608, 0.3486], ["Ta", 0.296, 0.6215, 0.3008], ["Ta", 0.1888, 0.2545, 0.7829], ["O", 0.1395, 0.6511, 0.7609], ["O", 0.9439, 0.1309, 0.8825], ["Ta", 0.4475, 0.5828, 0.5848], ["O", 0.7659, 0.0967, 0.7524], ["O", 0.8425, 0.7136, 0.9115], ["O", 0.3438, 0.7764, 0.3511], ["Ta", 0.0637, 0.5036, 0.7641], ["O", 0.3954, 0.8485, 0.8891], ["O", 0.7243, 0.9613, 0.4064], ["Ta", 0.0404, 0.5109, 0.4466], ["O", 0.8846, 0.0699, 0.1092], ["O", 0.3917, 0.2277, 0.1911], ["O", 0.7424, 0.8969, 0.1882], ["Ta", 0.9063, 0.601, 0.041], ["N", 0.5724, 0.2279, 0.0138], ["Ta", 0.2693, 0.7539, 0.8044], ["Ta", 0.0353, 0.1211, 0.0258], ["O", 0.2902, 0.4061, 0.0547], ["O", 0.9288, 0.9608, 0.3481], ["Ta", 0.6883, 0.2854, 0.3201], ["O", 0.5797, 0.6432, 0.5029], ["O", 0.1802, 0.7971, 0.9495], ["O", 0.198, 0.8816, 0.7084], ["O", 0.9859, 0.728, 0.1149], ["Ta", 0.5362, 0.8532, 0.9634], ["Ta", 0.6529, 0.8159, 0.3006], ["Ta", 0.732, 0.7399, 0.7967], ["O", 0.324, 0.6183, 0.907], ["N", 0.6317, 0.12, 0.2565], ["Ta", 0.3963, 0.3925, 0.1818], ["O", 0.9473, 0.4883, 0.1563], ["O", 0.1836, 0.8981, 0.2488], ["Ta", 0.7511, 0.4394, 0.723], ["Ta", 0.8202, 0.0396, 0.257], ["Ta", 0.5829, 0.6149, 0.1069], ["Ta", 0.8718, 0.894, 0.514], ["O", 0.2784, 0.2675, 0.6367], ["O", 0.0212, 0.8345, 0.5349], ["O", 0.8204, 0.2842, 0.6567], ["O", 0.7095, 0.4773, 0.5624], ["O", 0.5476, 0.7811, 0.1376], ["O", 0.1042, 0.1162, 0.694], ["N", 0.645, 0.2173, 0.476], ["O", 0.5237, 0.897, 0.3562], ["O", 0.6118, 0.3269, 0.7218], ["O", 0.4882, 0.162, 0.6824], ["Ta", 0.5088, 0.1206, 0.1346], ["Ta", 0.6555, 0.1724, 0.6536], ["O", 0.8444, 0.2024, 0.32], ["O", 0.3325, 0.5931, 0.475], ["Ta", 0.7332, 0.5797, 0.4313], ["O", 0.7502, 0.3944, 0.8943], ["N", 0.9277, 0.0286, 0.5964], ["O", 0.8025, 0.8036, 0.656], ["O", 0.5982, 0.6914, 0.9497], ["O", 0.9962, 0.5349, 0.9258], ["O", 0.3814, 0.7041, 0.6863], ["O", 0.5703, 0.3692, 0.2286], ["O", 0.902, 0.5081, 0.7157], ["O", 0.7775, 0.3163, 0.1474], ["O", 0.6557, 0.643, 0.273], ["O", 0.4415, 0.5773, 0.2081], ["O", 0.1078, 0.4871, 0.5973], ["O", 0.4632, 0.4167, 0.5428], ["N", 0.0194, 0.3702, 0.3721], ["O", 0.6773, 0.5906, 0.7542], ["O", 0.3614, 0.2994, 0.8432], ["Ta", 0.4332, 0.3167, 0.6789], ["Ta", 0.9469, 0.3311, 0.2251], ["O", 0.6423, 0.8733, 0.8325], ["O", 0.7568, 0.4395, 0.3443], ["O", 0.2366, 0.6937, 0.1581], ["N", 0.0492, 0.2474, 0.1336], ["Ta", 0.6592, 0.3628, 0.0342], ["O", 0.1728, 0.1654, 0.9245], ["Ta", 0.5731, 0.0532, 0.4327], ["Ta", 0.1315, 0.8144, 0.1067], ["O", 0.1968, 0.4247, 0.8322], ["Ta", 0.3688, 0.4657, 0.9123], ["N", 0.5122, 0.471, 0.0208], ["O", 0.7686, 0.7568, 0.4164], ["O", 0.3867, 0.9974, 0.1856], ["O", 0.6126, 0.0175, 0.5921], ["Ta", 0.9225, 0.1609, 0.7187], ["O", 0.0318, 0.3119, 0.7542], ["O", 0.2959, 0.4426, 0.2984], ["O", 0.4131, 0.0674, 0.4191], ["Ta", 0.112, 0.9684, 0.5977], ["O", 0.8974, 0.5873, 0.4598]]}, "run_times": ["r²SCAN and HSE06 on the channel's crystal in our DFT code (4 atoms): 11 s on 16 vCPUs (Intel Xeon).", "melt, quench and vibrations of the glass with PET-MAD, 6 runs (98 atoms): 808 to 2,066 s each on 4 vCPUs (AMD EPYC, Intel Xeon).", "r²SCAN relaxation of the glass in our DFT code, 6 runs (98 atoms): 106 to 384 s each on 16 vCPUs (AMD EPYC).", "levels of the glass in our DFT code, once with HSE06 and twice with dielectric-dependent PBE0, 6 runs (98 atoms): 179 to 394 s each on 16 vCPUs (AMD EPYC).", "melt and quench of the insulator on the channel with PET-MAD, 10 runs (278 atoms): 746 to 6,553 s each on 16 vCPUs (AMD EPYC, Intel Xeon).", "r²SCAN relaxation of the stack in our DFT code, 10 runs (368 atoms): 417 to 1,246 s each on 16 vCPUs (AMD EPYC, Intel Xeon)."]}